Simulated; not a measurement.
{"material": "amorphous SiO₂/largely crystalline HfO₂ with an oxide layer of 75% V and 25% Ta", "family": "dipole layers between amorphous silica and largely crystalline hafnia", "design": {"dopant": "Ta", "codopant": "V", "share": 75}, "added_cations_1e14_per_cm2": {"Ta": 1.81, "V": 5.44}, "method": "Learned potentials made this structure. NEP89 quenched the two films, and PET-MAD relaxed them, and then, with every mass set to 25 u, melted the middle of the stack at 5000 K, held it at 3200 K for 4.5 ps, cooled it to 1400 K in 9 ps and then to 100 K, and relaxed it. r²SCAN at 500 eV (PAW, Γ point, dipole correction) then relaxed it for up to 12 steps, towards 0.12 eV/Å. Atoms tagged 0 stayed where the potentials put them, and those tagged 2 moved as one body. The undoped stacks' and crystalline oxides' values were calculated beforehand in the DFT code, with the same PAW files. A threshold shift is the vacuum step of a blank, which is the same stack with a layer of HfO₂, less this stack's.", "check_against_measurements": "This method missed its check: for six elements, differences between mean shifts were 0.32 V off, where 0.25 was allowed and predicting no change gives 0.44. That supports a large change's direction, and not its size. The other quantities are unchecked. No measured shift was compared for V.", "limits": "There is no silicon channel, gate metal or fixed charge, and the layer was put at the interface by hand. The potentials have no explicit long-range electrostatics. PET-MAD's energies favour large dipoles more than r²SCAN's do, so it probably exaggerates differences between layers. The slab's free faces can set its gap. The melt's height is fixed by an assumed volume for each oxide, which the added thickness mostly repeats.", "note": "This is one small glass. Its step scatters from glass to glass by 0.6 to 1.2 V, depending on the layer, so only the mean of many is a prediction. A state's shares are as the DFT code divides it among the atoms, and another division would give other shares.", "zero_of_the_shifts": "The blank only adds HfO₂ to HfO₂, which should shift nothing, yet its vacuum step lies 0.26 ± 0.05 V from that of the stack with no layer, for an unknown cause. So the zero of these shifts is unsure by about that much, and those from the blank were mostly more negative than the measured ones.", "threshold_shift_of_all_cells_V": {"mean": -0.383, "standard_error": 0.068, "cells": 124, "mean_from_the_stack_with_no_layer": -0.123}, "r2SCAN": {"vacuum_step_hafnia_less_silica_eV": -0.947, "slab_gap_eV": 1.866, "highest_filled_state_shares": {"O": 0.95, "Si": 0.0, "Hf": 0.05, "V": 0.0, "Ta": 0.0}, "lowest_empty_state_shares": {"O": 0.27, "Si": 0.0, "Hf": 0.03, "V": 0.69, "Ta": 0.0}, "threshold_shift_V": -0.728, "largest_force_left_eV_per_angstrom": 0.07, "dopants": {"Ta": {"effective_coordination_number": 4.36, "oxygen_bond_angstrom": 1.875, "share_of_its_oxygens_on_Si": 0.22, "share_of_its_oxygens_on_Hf": 0.67}, "V": {"effective_coordination_number": 3.93, "oxygen_bond_angstrom": 1.726, "share_of_its_oxygens_on_Si": 0.16, "share_of_its_oxygens_on_Hf": 0.68}}, "Si_O_Si_bridges": 42, "oxygens_on_one_Si": 12, "O_O_bonds": 0}, "structure_from_the_learned_potentials": {"cell_angstrom": [10.5, 10.5, 30.0], "elements": "O O O Si O O O Si Si Si O O O O Si O O O O O O O O O O Si Si O O O Si Si O Si O O Si O O O Si Si Si O Si O O Si O O O O O O O O Si O Si O O Si Si O Si O Si Si O Si O O O Hf O O Hf O O Hf O O O Hf O O Hf Hf Hf O O Hf Hf O O O Hf Hf O O O O O O O Hf O Hf Hf Hf O O O O O O O Hf O O Hf O O Hf O Hf O O O Hf Hf O Hf O O O O O O O O Hf Hf O V O O V O O O Ta O O O O O O O O V O O Ta O O V V O O V O", "tags": "1001110110101101100000101001101011100010000010100111001000101100001101112212211111121222211122112122221221111212122211112211211111112121122221211111111111111111111111111111", "positions_angstrom": [[6.88, 0.989, 11.834], [8.244, 7.063, 5.104], [1.873, 1.411, 6.923], [0.425, 2.778, 14.724], [5.555, 0.491, 18.898], [2.488, 6.113, 9.999], [1.326, 9.439, 7.192], [6.768, 6.297, 10.577], [9.771, 2.7, 9.528], [7.905, 9.722, 8.399], [10.099, 1.594, 15.518], [9.821, 8.393, 6.382], [7.214, 7.795, 10.974], [1.187, 2.164, 13.384], [4.308, 3.884, 6.312], [9.312, 1.65, 12.559], [6.041, 2.466, 9.675], [9.495, 9.501, 8.729], [7.973, 9.884, 5.188], [5.726, 4.216, 5.589], [7.394, 2.097, 5.456], [3.8, 10.243, 7.417], [7.226, 3.026, 13.511], [7.485, 3.846, 7.505], [7.373, 5.954, 9.11], [7.238, 3.66, 5.892], [0.405, 1.994, 6.672], [0.371, 2.666, 10.734], [7.362, 5.148, 11.568], [1.698, 5.361, 7.659], [4.358, 6.361, 13.476], [2.68, 9.256, 8.04], [3.987, 3.935, 10.469], [1.847, 9.567, 11.106], [0.919, 0.311, 11.53], [7.784, 0.582, 7.518], [1.443, 4.853, 6.128], [3.001, 4.612, 5.618], [8.524, 1.814, 10.002], [8.394, 4.509, 5.114], [8.338, 4.94, 8.363], [3.43, 1.327, 7.312], [1.965, 6.646, 8.598], [0.536, 7.417, 8.655], [2.759, 8.943, 13.838], [4.382, 4.26, 7.916], [9.361, 4.248, 9.395], [0.031, 8.687, 7.784], [7.431, 8.528, 7.36], [2.428, 9.657, 9.615], [3.435, 5.78, 12.286], [3.594, 7.619, 14.153], [0.649, 3.451, 6.035], [0.347, 5.81, 5.325], [6.959, 10.238, 9.636], [4.195, 2.248, 6.225], [9.213, 5.822, 5.64], [9.158, 5.789, 7.267], [7.029, 1.285, 10.212], [9.852, 1.128, 5.792], [5.689, 7.055, 12.898], [0.357, 1.716, 12.062], [8.248, 0.815, 5.964], [3.086, 7.684, 7.979], [8.273, 8.459, 5.945], [10.147, 2.132, 8.068], [3.789, 5.525, 10.752], [4.632, 3.195, 9.197], [3.798, 1.894, 8.784], [7.793, 1.549, 13.073], [5.428, 10.022, 13.515], [5.157, 6.24, 10.312], [9.226, 0.972, 22.621], [5.303, 9.809, 23.321], [7.005, 3.68, 16.758], [4.029, 2.666, 24.519], [5.502, 6.129, 23.009], [7.731, 8.978, 19.832], [5.136, 9.424, 21.221], [1.157, 5.947, 19.444], [2.499, 1.542, 19.843], [10.056, 5.668, 20.952], [3.65, 7.883, 16.671], [2.922, 7.692, 24.265], [5.308, 4.287, 18.771], [1.134, 4.342, 22.826], [5.396, 2.596, 22.979], [7.856, 0.929, 24.157], [0.465, 6.338, 22.809], [1.024, 6.166, 17.303], [0.535, 1.593, 18.331], [6.622, 9.475, 18.274], [2.682, 4.345, 24.128], [3.483, 9.647, 24.714], [8.955, 3.705, 22.327], [7.31, 6.813, 21.948], [0.064, 2.54, 23.086], [3.897, 7.799, 20.52], [6.102, 8.078, 23.81], [6.951, 5.917, 24.506], [3.889, 4.249, 22.483], [6.417, 4.315, 22.602], [0.131, 2.501, 20.853], [8.816, 9.45, 24.119], [1.228, 8.287, 23.356], [6.776, 8.702, 12.714], [7.908, 5.441, 19.275], [4.151, 4.326, 20.455], [9.104, 3.974, 20.356], [8.077, 7.551, 23.68], [10.144, 7.352, 19.065], [9.225, 2.599, 24.638], [0.153, 9.907, 20.616], [1.551, 2.675, 24.691], [1.653, 6.101, 24.57], [1.206, 0.683, 23.15], [8.051, 8.003, 17.374], [8.494, 7.291, 20.352], [3.176, 6.538, 18.982], [0.053, 4.126, 18.93], [10.314, 9.779, 22.557], [3.956, 7.719, 22.607], [4.976, 6.076, 20.938], [4.368, 0.598, 20.405], [6.24, 10.486, 24.896], [5.949, 3.721, 15.026], [9.527, 7.885, 22.099], [7.627, 2.939, 19.323], [9.894, 3.846, 14.126], [8.486, 4.831, 13.173], [1.295, 10.28, 19.122], [8.069, 0.29, 17.196], [7.988, 4.243, 24.004], [5.259, 7.965, 18.763], [6.52, 0.868, 22.592], [1.927, 6.78, 21.128], [5.595, 9.889, 16.278], [6.75, 2.682, 24.487], [9.381, 5.975, 24.016], [3.906, 0.87, 22.643], [4.107, 5.957, 24.528], [10.187, 7.815, 17.096], [2.782, 1.066, 24.289], [3.005, 9.532, 19.806], [8.899, 0.333, 15.754], [1.424, 3.416, 15.833], [7.241, 8.21, 14.604], [1.932, 5.121, 16.138], [1.152, 8.643, 13.997], [5.06, 1.907, 15.078], [3.174, 10.156, 14.851], [10.283, 8.114, 12.795], [4.69, 5.046, 14.37], [3.523, 5.195, 16.798], [7.304, 5.32, 14.64], [0.98, 9.232, 17.543], [9.682, 6.398, 12.807], [2.335, 4.138, 19.66], [5.984, 6.272, 16.828], [7.732, 0.616, 14.396], [4.879, 0.158, 14.992], [8.818, 9.185, 12.672], [9.352, 6.545, 15.713], [7.519, 6.926, 15.847], [4.968, 2.538, 20.862], [0.798, 8.302, 11.242], [6.925, 4.166, 18.406], [4.344, 6.794, 17.542], [9.621, 9.357, 15.605], [2.973, 9.364, 12.252], [1.14, 2.672, 19.465], [1.807, 5.842, 14.74]]}, "structure_after_r2SCAN": {"cell_angstrom": [10.5, 10.5, 30.0], "elements": "O O O Si O O O Si Si Si O O O O Si O O O O O O O O O O Si Si O O O Si Si O Si O O Si O O O Si Si Si O Si O O Si O O O O O O O O Si O Si O O Si Si O Si O Si Si O Si O O O Hf O O Hf O O Hf O O O Hf O O Hf Hf Hf O O Hf Hf O O O Hf Hf O O O O O O O Hf O Hf Hf Hf O O O O O O O Hf O O Hf O O Hf O Hf O O O Hf Hf O Hf O O O O O O O O Hf Hf O V O O V O O O Ta O O O O O O O O V O O Ta O O V V O O V O", "tags": "1001110110101101100000101001101011100010000010100111001000101100001101112212211111121222211122112122221221111212122211112211211111112121122221211111111111111111111111111111", "positions_angstrom": [[6.859, 1.084, 11.845], [8.244, 7.063, 5.104], [1.873, 1.411, 6.923], [0.346, 2.872, 14.76], [5.355, 0.563, 19.008], [2.483, 6.12, 10.004], [1.326, 9.439, 7.192], [6.756, 6.283, 10.585], [9.777, 2.702, 9.531], [7.905, 9.722, 8.399], [10.017, 1.686, 15.546], [9.821, 8.393, 6.382], [7.185, 7.778, 10.999], [1.133, 2.265, 13.432], [4.308, 3.884, 6.312], [9.292, 1.687, 12.582], [6.039, 2.482, 9.663], [9.495, 9.501, 8.729], [7.973, 9.884, 5.188], [5.726, 4.216, 5.589], [7.394, 2.097, 5.456], [3.8, 10.243, 7.417], [7.2, 3.08, 13.573], [7.485, 3.846, 7.505], [7.363, 5.941, 9.119], [7.238, 3.66, 5.892], [0.405, 1.994, 6.672], [0.373, 2.662, 10.739], [7.338, 5.144, 11.592], [1.698, 5.361, 7.659], [4.285, 6.355, 13.527], [2.68, 9.256, 8.04], [3.97, 3.934, 10.472], [1.819, 9.576, 11.12], [0.965, 0.354, 11.62], [7.784, 0.582, 7.518], [1.443, 4.853, 6.128], [3.001, 4.612, 5.618], [8.524, 1.826, 9.999], [8.394, 4.509, 5.114], [8.338, 4.94, 8.363], [3.43, 1.327, 7.312], [1.965, 6.646, 8.598], [0.536, 7.417, 8.655], [2.705, 8.944, 13.836], [4.382, 4.26, 7.916], [9.371, 4.253, 9.386], [0.031, 8.687, 7.784], [7.431, 8.528, 7.36], [2.397, 9.664, 9.62], [3.398, 5.766, 12.31], [3.494, 7.601, 14.209], [0.649, 3.451, 6.035], [0.347, 5.81, 5.325], [6.971, 10.254, 9.647], [4.195, 2.248, 6.225], [9.213, 5.822, 5.64], [9.158, 5.789, 7.267], [7.029, 1.308, 10.219], [9.852, 1.128, 5.792], [5.624, 7.056, 12.977], [0.344, 1.762, 12.103], [8.248, 0.815, 5.964], [3.086, 7.684, 7.979], [8.273, 8.459, 5.945], [10.147, 2.132, 8.068], [3.769, 5.521, 10.776], [4.624, 3.199, 9.201], [3.798, 1.894, 8.784], [7.77, 1.61, 13.1], [5.424, 10.039, 13.515], [5.141, 6.234, 10.344], [9.012, 1.061, 22.785], [5.089, 9.898, 23.486], [6.787, 3.858, 16.877], [3.815, 2.755, 24.684], [5.288, 6.218, 23.173], [7.542, 9.05, 19.921], [4.938, 9.508, 21.377], [0.962, 6.057, 19.585], [2.311, 1.667, 20.013], [9.834, 5.759, 21.114], [3.399, 8.136, 16.782], [2.708, 7.781, 24.43], [5.12, 4.422, 18.92], [0.92, 4.431, 22.99], [5.182, 2.685, 23.143], [7.642, 1.018, 24.321], [0.251, 6.427, 22.973], [0.825, 6.264, 17.441], [0.345, 1.711, 18.485], [6.452, 9.571, 18.367], [2.468, 4.434, 24.293], [3.269, 9.736, 24.878], [8.74, 3.791, 22.485], [7.093, 6.9, 22.109], [-0.15, 2.629, 23.25], [3.681, 7.897, 20.676], [5.888, 8.167, 23.975], [6.737, 6.006, 24.671], [3.675, 4.338, 22.648], [6.203, 4.404, 22.766], [-0.056, 2.61, 21.019], [8.602, 9.539, 24.284], [1.014, 8.376, 23.52], [6.739, 8.692, 12.737], [7.69, 5.551, 19.424], [3.965, 4.396, 20.623], [8.919, 4.057, 20.517], [7.863, 7.64, 23.845], [9.909, 7.416, 19.203], [9.011, 2.688, 24.803], [-0.049, 9.993, 20.783], [1.337, 2.764, 24.855], [1.439, 6.19, 24.734], [0.992, 0.772, 23.315], [7.853, 8.154, 17.416], [8.293, 7.379, 20.527], [2.923, 6.752, 19.074], [-0.138, 4.232, 19.083], [10.1, 9.868, 22.722], [3.742, 7.808, 22.772], [4.748, 6.167, 21.08], [4.194, 0.68, 20.545], [6.026, 10.575, 25.061], [5.88, 3.756, 15.069], [9.31, 7.98, 22.266], [7.441, 3.037, 19.453], [9.818, 3.937, 14.141], [8.393, 4.939, 13.261], [1.091, 10.406, 19.306], [7.972, 0.396, 17.238], [7.774, 4.332, 24.168], [5.052, 8.104, 18.866], [6.306, 0.957, 22.757], [1.723, 6.869, 21.28], [5.534, 9.915, 16.294], [6.536, 2.771, 24.651], [9.167, 6.064, 24.181], [3.692, 0.959, 22.807], [3.893, 6.046, 24.692], [9.976, 7.901, 17.248], [2.568, 1.154, 24.454], [2.807, 9.654, 19.985], [8.826, 0.405, 15.811], [1.312, 3.553, 15.876], [7.285, 8.242, 14.587], [1.715, 5.287, 16.216], [1.086, 8.756, 13.989], [5.03, 1.916, 15.097], [3.155, 10.188, 14.796], [10.192, 8.248, 12.806], [4.56, 5.034, 14.442], [3.305, 5.446, 16.849], [7.163, 5.385, 14.708], [0.731, 9.34, 17.751], [9.521, 6.559, 12.924], [2.161, 4.256, 19.803], [5.718, 6.523, 16.848], [7.689, 0.675, 14.428], [4.851, 0.18, 14.988], [8.749, 9.338, 12.634], [9.142, 6.52, 15.959], [7.34, 7.01, 15.928], [4.787, 2.623, 21.021], [0.712, 8.361, 11.241], [6.735, 4.276, 18.554], [4.099, 7.024, 17.629], [9.537, 9.415, 15.664], [2.962, 9.291, 12.236], [0.95, 2.79, 19.617], [1.526, 6.04, 14.838]]}, "run_times": ["melt and quench of 2 cells with the learned potential PET-MAD, 64 runs (172 atoms): 4,335 to 5,712 s each on 4 vCPUs (AMD EPYC).", "r²SCAN relaxation, 128 runs (172 atoms): 114 to 1,247 s each on 16 vCPUs (AMD EPYC, Intel Xeon).", "HSE06 single point, 4 runs (172 atoms): 740 to 2,369 s each on 16 vCPUs (AMD EPYC, Intel Xeon)."]}